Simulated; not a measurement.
{"series": "Knocking the modifier's own atom off bare Mo(110), along the normal (3 in the cell, or 3.6 per nm²)", "what_changes": "the modifier, and with it the site", "about": "These values are gathered from the members' own records, and the series may have further members that aren't given here. A pair of members is compared in the methods that have both. The methods disagree on it if two put it in opposite orders, each by more than any stated margin, and it's otherwise too close to tell if one is within that margin. Signs are counted likewise. A percentage is null where the mean size is within the margin. Agreement between methods doesn't show that they're right.", "quantities": [{"quantity": "the least kick that takes it off, in eV", "methods_and_checks": ["Molecular dynamics in r²SCAN in VASP, on few k-points, with each threshold found to within 3%. Where surfaces are compared, each has one site, chosen for its few bonds to the host, and beside a foreign atom if any is. It needn't be the easiest site. A group's atoms all get the same velocity, and the threshold for a recoil of just one of them could be quite different. A sample was searched again in other functionals. Three thresholds in r²SCAN were checked against electron-beam damage. A threshold's largest part is the energy to free an atom, which was checked by 24 elements' cohesive energies, without zero-point or spin–orbit terms. In r²SCAN those are a mean of 0.36 eV (6%) off, and the differences between elements 0.51 eV (25%), of which 94% have the right sign. The three thresholds meet the marks that were set beforehand, but those differences miss theirs, of 20%, so a comparison between elemental solids is rough."], "members": [{"member": "added Br: Br from atom 60, with 3 bonds to Mo", "note": "Its own record lists doubts.", "r²SCAN": 4.29}, {"member": "added Cl: Cl from atom 61, with 3 bonds to Mo", "r²SCAN": 4.59}, {"member": "added F: F from atom 36, with 3 bonds to Mo", "note": "Its own record lists doubts.", "r²SCAN": 5.55}, {"member": "added H: H from atom 36, with 3 bonds to Mo", "r²SCAN": 3.22}, {"member": "added N: N from atom 60, with 3 bonds to Mo", "r²SCAN": 7.11}, {"member": "added S: S from atom 60, with 4 bonds to Mo", "r²SCAN": 6.87}]}, {"quantity": "the frozen removal energy, in eV", "methods_and_checks": ["In VASP, on few k-points. The energy to take the kicked atoms far away with every atom frozen, theirs and the slab's, as single points on the r²SCAN structure. The slab and the free atoms are each neutral, and each the lowest that a few starting spins led to. The other methods start from r²SCAN's electronic states, and only rVV10 has long-range dispersion. Nothing relaxes, so it's more than a desorption energy. It can't be measured."], "members": [{"member": "added Br: Br from atom 60, with 3 bonds to Mo", "note": "Its own record lists doubts.", "r²SCAN": 4.16, "r²SCAN+rVV10": 4.37, "PBEsol": 4.42, "RPBE": 3.58}, {"member": "added Cl: Cl from atom 61, with 3 bonds to Mo", "r²SCAN": 4.47, "r²SCAN+rVV10": 4.66, "PBEsol": 4.8, "RPBE": 3.97}, {"member": "added F: F from atom 36, with 3 bonds to Mo", "note": "Its own record lists doubts.", "r²SCAN": 5.41, "r²SCAN+rVV10": 5.49, "PBEsol": 5.7, "RPBE": 4.94}, {"member": "added H: H from atom 36, with 3 bonds to Mo", "r²SCAN": 3.2, "r²SCAN+rVV10": 3.24, "PBEsol": 3.28, "RPBE": 2.93}, {"member": "added N: N from atom 60, with 3 bonds to Mo", "r²SCAN": 6.92, "r²SCAN+rVV10": 7.03, "PBEsol": 7.67, "RPBE": 6.67}, {"member": "added S: S from atom 60, with 4 bonds to Mo", "r²SCAN": 6.59, "r²SCAN+rVV10": 6.79, "PBEsol": 7.01, "RPBE": 5.99}], "agreement": {"margin": 0.1, "all methods": {"on_each_member's_sign": {"agree": 6, "disagree": 0}, "on_each_pair's_order": {"agree": 15, "disagree": 0}}, "r²SCAN+rVV10 against r²SCAN": {"on_each_member's_sign": {"agree": 6, "disagree": 0}, "on_each_pair's_order": {"agree": 15, "disagree": 0}, "mean_difference": 0.138, "mean_absolute_difference_as_percent_of_the_mean_size": 2.7, "mean_absolute_difference_in_changes_between_members_as_percent_of_their_mean_size": 4.8}, "PBEsol against r²SCAN": {"on_each_member's_sign": {"agree": 6, "disagree": 0}, "on_each_pair's_order": {"agree": 15, "disagree": 0}, "mean_difference": 0.355, "mean_absolute_difference_as_percent_of_the_mean_size": 6.9, "mean_absolute_difference_in_changes_between_members_as_percent_of_their_mean_size": 14.4}, "RPBE against r²SCAN": {"on_each_member's_sign": {"agree": 6, "disagree": 0}, "on_each_pair's_order": {"agree": 15, "disagree": 0}, "mean_difference": -0.445, "mean_absolute_difference_as_percent_of_the_mean_size": 8.7, "mean_absolute_difference_in_changes_between_members_as_percent_of_their_mean_size": 10.1}}}]}